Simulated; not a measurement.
{"formula": "BaNi2V2O8", "space_group": "R-3", "property": "refractive index and optical absorption", "method": {"name": "r²SCAN+U by independent particles, moved to HSE06's gap, without excitons, local fields, phonons or spin–orbit coupling", "program": "dft", "known_error": "We have no test on magnets, and in our tests on 54 other crystals with direct gaps over 1.2 eV, it missed the refractive index measured below the gap by 3% on average."}, "notes": ["In a magnet one shift for all transitions is crude, and those within an ion's own shell, which colour many such crystals, are missing.", "The onsets share the error of HSE06's gap. In our tests on 44 magnetic insulators of 3d metals, HSE06 missed the measured gap, mostly an edge of absorption, by 0.7 eV on average, and was usually too wide.", "Coordinates of k are in the reciprocal axes of the conventional cell.", "The remaining notes are on the crystal's structure and ground state.", "In our tests on oxides of divalent Mn or Ni, the gap in r²SCAN with a U was mostly too narrow, by up to 1.8 eV.", "r²SCAN+U can choose the wrong magnetic order, or give one to a crystal that really has none."], "structure": {"cell": {"a": 5.021, "c": 22.643}, "sites": [["Ba", "3a", 0, 0, 0], ["Ni", "6c", 0, 0, 0.1694], ["V", "6c", 0, 0, 0.425], ["O", "6c", 0, 0, 0.3516], ["O", "18f", 0.0028, 0.3448, 0.781]], "relaxed_in": "r²SCAN+U (U = 2.4 eV on Ni and 1 eV on V)", "starting_structure": "a measured one from the Crystallography Open Database"}, "values": {"refractive_index_at_long_wavelengths": 2.09, "electronic_permittivity": 4.37, "refractive_index_at_589_nm": 2.15, "refractive_index_at_589_nm_by_polarisation": {"across c": 2.15, "along c": 2.16}, "birefringence_at_long_wavelengths": 0.019, "birefringence_at_589_nm": 0.014, "abbe_number": 23, "onset_of_direct_absorption_at_1_per_μm_eV": 4.2, "onset_above_band_gap_eV": 0.0, "onset_of_direct_absorption_at_10_per_μm_eV": 4.57, "direct_absorption_at_589_nm_per_μm": 0, "efficiency_of_an_ideal_solar_cell_0.5_μm_thick_by_direct_absorption_percent": 0.0}, "ground_state": {"method": "r²SCAN+U", "program": "dft", "energy_above_hull_meV_per_atom": 0, "magnetic_order": "antiferromagnetic"}, "notes_on_the_results": {"notes": ["Every transition is moved up by 1.05 eV, which makes the least direct gap 4.20 eV, as in HSE06. That is also its band gap.", "The transition across r²SCAN+U's least direct gap, at a point near k = (0.33, 0.33, 0.16), is weak: its Kane energy 2|p|²/m is 0.29 eV, as a mean over polarisations (0.43 across c and 0.00 along c). The first transition at that point whose mean Kane energy is 1 eV or more lies 2.64 eV higher.", "Some polarisation reaches 1 per μm at 4.20 eV, and at 4.34 eV all of them do, a spread of 0.14 eV. By axis, it is first reached at 4.20 eV across c and 4.34 eV along c.", "Up to 11 eV, the mean ε₂, smoothed, has 5 peaks, of which the lowest in energy and the most prominent are 4.1 at 5.0 eV, 4.0 at 5.5 eV, 5.9 at 7.3 eV and 6.0 at 8.6 eV."]}, "run_times": {"this_property": ["HSE06 single point with band energies (13 atoms, 32 k-points, bands at 3 k-points, spin-polarised): 53 s on 16 vCPUs (AMD EPYC).", "r²SCAN+U single point with independent-particle optics, 2 runs (13 atoms, 256 k-points, spin-polarised): 26 s (1 k-point for the optics, 46 empty bands) and 6.2 min (63 empty bands) on 16 vCPUs (AMD EPYC).", "Together these used 2.0 vCPU-hours."]}}